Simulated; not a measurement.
{"formula": "TaCo3Ga2", "space_group": "P-3m1", "property": "phonon-limited electrical resistivity", "method": {"name": "Harmonic phonons and their coupling to each spin's electrons by linear response in PBEsol, without spin–orbit coupling, and then the Boltzmann equation with the spins held in the ground state's order, whose result our own script scales to the converged plasma energies", "program": "dft", "known_error": "It leaves out magnons and disorder of the spins, and in our tests it gave 0.24 to 0.79 times the measured resistivities of seven magnets that are ordered at 300 K, and Fe's current a polarisation of 21%, against 77% measured in a film (arXiv:2412.20531)."}, "notes": ["The mesh of phonons stands for a supercell 12 Å wide.", "Magnons and disorder of the spins are left out. They add to the resistivity and mix the two spins' currents, the more so the nearer the ordering temperature is, which isn't calculated here. Spin–orbit coupling, which mixes the spins, is left out too, and may matter with Ta.", "A magnet's phonons are interpolated plainly, with no correction from the mesh for the Fermi surface, which can put λ a fifth or more off.", "These numbers are for spins that are held in order, which can itself make directions differ. If the real crystal orders only below 300 K, or not at all, then at 300 K its current isn't polarised, and any disordered moments may scatter more than the phonons do.", "It's in PBEsol since we don't run r²SCAN's linear response on magnets.", "The remaining notes are on the crystal's structure and ground state.", "r²SCAN puts the magnetic metals Cr, Fe and Co too low in energy beside many of their compounds, so one that has been made can seem unstable, most of all where that element is among its competing phases.", "r²SCAN can give a metal moments that are too large, or that the real one lacks, and can choose the wrong order."], "caution": "Some of these results are doubtful; see the notes after them.", "structure": {"cell": {"a": 4.126, "c": 5.093}, "sites": [["Ta", "1a", 0, 0, 0], ["Co", "1b", 0, 0, 0.5], ["Co", "2d", "1/3", "2/3", 0.1654], ["Ga", "2d", "1/3", "2/3", 0.6655]], "relaxed_in": "r²SCAN", "starting_structure": "a calculated one from the Alexandria database"}, "values": {"resistivity_300K_microohm_cm": 58, "resistivity_by_axis_300K_microohm_cm": {"a": 68, "c": 44}, "current_weighted_mean_free_path_300K_nm": null, "size_of_the_currents_spin_polarisation_percent": null, "carriers_by_spin": {"majority": {"plasma_energy_eV": 2.0, "states_at_fermi_level_per_eV_per_atom": 0.21, "electron_phonon_coupling_lambda": 0.27, "transport_electron_phonon_coupling": 0.27}, "minority": {"plasma_energy_eV": 0.1, "states_at_fermi_level_per_eV_per_atom": 0.011, "electron_phonon_coupling_lambda": null, "transport_electron_phonon_coupling": null}}}, "ground_state": {"method": "r²SCAN", "program": "dft", "energy_above_hull_meV_per_atom": 34, "magnetic_order": "ferromagnetic"}, "notes_on_the_results": {"notes": ["The values aren't for the structure given, but for the one to which it relaxes again in PBEsol, where its volume is 1.5% smaller. The moments within its atoms' spheres are 24% below the ground state's, and its net moment is 1.97 μB per formula unit, against the ground state's 2.05.", "The resistivity that is given without an axis is the inverse of the conductivity's mean over directions, any mean free path is a mean too, and each plasma energy a root mean square. The mean free path, weighted by the current, comes out at 117 nm, far over the 4.61 that λ_tr and the carriers' speeds give, so it isn't among the values. A few carriers with next to nowhere to scatter to probably swamp its mean, and may make the resistivity too low.", "The current's spin polarisation isn't settled on the Fermi surface's mesh, and is left out.", "Any mean free path isn't scaled to the converged plasma energies, and its convergence wasn't checked. With an eighth of the points on the mesh for the Fermi surface, the resistivity differs by up to 34%. For any spin that carries much of the current, the full mesh's density of states is within 3% of the converged one. The phonons' own mesh wasn't refined. At q = (0.5, 0, 0) and q = (0.5, 0, 0.5) in the reciprocal axes of the cell that is given, where a distortion would double the primitive cell, the phonons are merely interpolated, so an instability there could be missed.", "One spin's pockets are too small for the mesh, so its coupling isn't given."]}, "run_times": {"this_property": ["PBEsol single point, 2 runs (6 atoms, spin-polarised): 6 s (144 k-points) and 17 s (1,152 k-points) on 4 vCPUs (Intel Xeon).", "PBEsol relaxation (6 atoms, 486 k-points, spin-polarised, 6 steps): 16 s on 4 vCPUs (Intel Xeon).", "PBEsol DFPT electron–phonon coupling with its ground state and Boltzmann resistivity (6 atoms, 486 k-points, 18-point q-mesh, 9,216-point fine k- and q-mesh, spin-polarised): 23 min on 60 vCPUs (Intel Xeon).", "Together these used 23 vCPU-hours."]}}